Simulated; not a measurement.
{"formula": "La2MgCoTe", "space_group": "P4/mmm", "property": "electric field gradients and quadrupole couplings", "method": {"name": "r²SCAN+rVV10", "program": "dft", "known_error": "In our tests on 74 crystals, 83 quadrupole couplings of various elements lay typically 10% from the measured ones, and within 25% four times in five, though small ones can be far off."}, "notes": ["The gradients are for atoms at rest. Vzz is the tensor's principal value of largest size. A coupling is the size of eQVzz/h, for the isotope's tabulated quadrupole moment Q (Stone, IAEA, INDC(NDS)-0833, 2021).", "Spin–orbit coupling is left out, which can move the gradients at and beside Te. In our tests it moved some heavy elements' by next to nothing, and Bi's in Bi₂Se₃ by over half.", "The remaining notes are on the crystal's structure and ground state.", "r²SCAN puts the magnetic metals Cr, Fe and Co too low in energy beside many of their compounds, so this crystal's energy above the hull may be too high."], "caution": "Some of these results are doubtful; see the notes after them.", "structure": {"cell": {"a": 5.143, "c": 4.96}, "sites": [["La", "2e", 0, 0.5, 0.5], ["Mg", "1a", 0, 0, 0], ["Co", "1b", 0, 0, 0.5], ["Te", "1c", 0.5, 0.5, 0]], "relaxed_in": "r²SCAN+rVV10", "starting_structure": "a calculated one from the Alexandria database"}, "values": {"sites": {"La": {"Vzz_1e21_V_per_m2": -14.4, "asymmetry": 0.91, "isotope": "139La", "quadrupole_coupling_size_MHz": 71.9, "highest_NQR_line_MHz": 14.0}, "Mg": {"Vzz_1e21_V_per_m2": -5.92, "asymmetry": 0.0, "isotope": "25Mg", "quadrupole_coupling_size_MHz": 28.5, "highest_NQR_line_MHz": 8.54}, "Co": {"Vzz_1e21_V_per_m2": -15.4, "asymmetry": 0.0, "Vzz_axis": "along c (towards a neighbouring Mg)", "isotope": "59Co", "quadrupole_coupling_size_MHz": 156, "highest_NQR_line_MHz": 33.5}, "Te": {"Vzz_1e21_V_per_m2": 5.95, "asymmetry": 0.0}}}, "ground_state": {"method": "r²SCAN+rVV10", "program": "dft", "energy_above_hull_meV_per_atom": 134, "magnetic_order": "none"}, "notes_on_the_results": {"notes": ["By Löwdin's projections, Co's d orbitals hold 8.08 electrons, and dxy + dx²−y² − (dxz + dyz)/2 − dz² is −0.17, with z along the axis of Vzz. These counts move charge from anions to cations, so they compare only between sites with like neighbours, and to about 0.03 electron. A positive imbalance makes Vzz more positive, but uneven p orbitals, which aren't counted, often outweigh it.", "At La, Mg and Te, a coarser mesh of k-points may change the gradient by up to a quarter, or by 0.04 × 10²¹ V/m² where it is small.", "Where the asymmetry is near 1, Vzz's sign and axis say little."]}, "run_times": {"this_property": ["r²SCAN+rVV10 single point with electric field gradients (5 atoms, 2,904 k-points): 15 s on 16 vCPUs (AMD EPYC).", "r²SCAN+rVV10 single point with electric field gradients (5 atoms, 1,400 k-points): 26 s on 4 vCPUs (AMD EPYC).", "r²SCAN+rVV10 single point (5 atoms, 640 k-points): 19 s on 4 vCPUs (AMD EPYC).", "Together these used 7.0 vCPU-minutes."]}}